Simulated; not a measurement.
{"formula": "Pb3Te2At2", "space_group": "C2/m", "property": "refractive index and optical absorption", "method": {"name": "r²SCAN with spin–orbit coupling, by independent particles, with the shift that would give HSE06's gap without the coupling, and without excitons, local fields or phonons", "program": "dft", "known_error": "In our tests it missed 15 measured gaps of compounds of Tl, Pb or Bi by 0.4 eV on average, mostly too low, and eight refractive indices were 4% too high."}, "notes": ["Each transition is smeared by 0.1 eV, which limits how well an onset is placed.", "In our tests on five halides of Tl or Pb, HSE06's gap with the coupling was 0.4 to 1.0 eV narrower than the measured one.", "The remaining notes are on the crystal's structure and ground state.", "Nearly all the compounds of At from which the hull is built are copies of like elements' compounds, so a missing competing phase is likelier than usual.", "Spin–orbit coupling, left out unless a result names it, is strong in At. In our r²SCAN tests it raised four astatides' formation energies by 0.2 eV per At atom, lowered KAtF₄'s by as much, and narrowed the astatides' gaps by up to 0.9 eV.", "The ground state's two gaps alone don't show whether spin–orbit coupling has inverted the bands.", "Without spin–orbit coupling, the gap in r²SCAN+rVV10 of a compound of Pb, Bi or Po can be far wider than the real one, as it is in PbTe and Bi₂Te₃.", "With spin–orbit coupling a gap in r²SCAN+rVV10 is usually too narrow, unless the bands are inverted, so it needn't be nearer the real one than the gap without."], "structure": {"cell": {"a": 15.177, "b": 4.581, "c": 8.041, "beta": 98.43}, "sites": [["Pb", "2a", 0, 0, 0], ["Pb", "4i", 0.2559, 0, 0.776], ["Te", "4i", 0.3737, 0, 0.1233], ["At", "4i", 0.1141, 0, 0.3825]], "relaxed_in": "r²SCAN+rVV10", "starting_structure": "a guess, made by putting other elements into another crystal's structure, with its cell estimated from like compounds, by learned potentials and a fit to DFT's volumes"}, "values": {"refractive_index_at_long_wavelengths": 4.17, "electronic_permittivity": 17.4, "refractive_index_at_589_nm": 4.1, "refractive_index_at_589_nm_by_polarisation": {"along b": 3.99, "nearly perpendicular to the bc plane": 4.15, "at 4° from c": 4.26}, "birefringence_at_long_wavelengths": 0.809, "birefringence_at_589_nm": 0.269, "abbe_number": null, "onset_of_direct_absorption_at_1_per_μm_eV": 0.7, "onset_above_band_gap_eV": 0.07, "onset_of_direct_absorption_at_10_per_μm_eV": 1.36, "direct_absorption_at_589_nm_per_μm": 60, "efficiency_of_an_ideal_solar_cell_0.5_μm_thick_by_direct_absorption_percent": 19.6}, "ground_state": {"method": "r²SCAN+rVV10", "program": "dft", "energy_above_hull_meV_per_atom": 28, "magnetic_order": "none"}, "notes_on_the_results": {"notes": ["Every transition is moved up by 0.16 eV, which without the coupling would make the least direct gap 1.54 eV, as in HSE06. The coupling narrows r²SCAN's least direct gap by 0.84 eV, to 0.55 eV, which the shift makes 0.70 eV. It narrows r²SCAN's band gap by 0.87 eV, and the same change turns the 1.50 eV in HSE06 into 0.63 eV.", "Some polarisation reaches 1 per μm at 0.70 eV, and at 1.12 eV all of them do, a spread of 0.42 eV. The first polarisation lies along b and the last at 6° from c, 90° apart.", "Up to 8 eV, the mean ε₂, smoothed by 0.1 eV, has peaks of 4.3 at 0.9 eV, 24 at 2.0 eV and 4.3 at 7.0 eV.", "Light of 589 nm lies above the direct gap, so the index there is the real part of a complex one, which we haven't tested and which can change fast with the wavelength. The mean index doesn't rise from 656 nm to 486, where it is 4.94 and 3.64, so it has no Abbe number.", "Sunlight (AM1.5G) offers 61.3 mA/cm² above the band gap of 0.63 eV, of which a film 500 nm thick on a mirror, with no reflection at its front, absorbs 59.6 by direct transitions. With only the radiative loss of a perfect absorber with that gap, a film's efficiency would be 19.6%.", "Without the coupling, by the same functional and shift, absorption would reach 1 per μm at 1.74 eV, which is 0.24 eV above its band gap of 1.50 eV; the spread between polarisations would be 0.37 eV; at 589 nm the absorption would be 13 per μm and the index 4.98; a film's efficiency would be 25.0%."]}, "run_times": {"this_property": ["r²SCAN single point, 2 runs (7 atoms): 7 s (36 k-points) and 31 s (128 k-points) on 4 vCPUs (Intel Xeon).", "r²SCAN single point with band energies, 4 runs (7 atoms, 36 k-points): from 23 s (bands at 11 k-points) to 47 s (bands at 86 k-points) on 4 vCPUs (Intel Xeon), summing to 2.3 min.", "HSE06 single point with band energies (7 atoms, 72 k-points, bands at 5 k-points): 55 s on 16 vCPUs (Intel Xeon).", "r²SCAN+SOC single point with band energies (7 atoms, 36 k-points, with a search for the band edges over many further k-points): 11 min on 16 vCPUs (Intel Xeon).", "r²SCAN+SOC single point with independent-particle optics (7 atoms, 128 k-points, 1,024-point k-mesh for the optics, 94 empty bands): 34 min on 16 vCPUs (Intel Xeon).", "r²SCAN single point with independent-particle optics (7 atoms, 128 k-points, 1,024-point k-mesh for the optics, 47 empty bands): 2.6 min on 16 vCPUs (Intel Xeon).", "r²SCAN single point with independent-particle optics (7 atoms, 72 k-points, 47 empty bands, k·p interpolation between the k-points): 11 min on 4 vCPUs (Intel Xeon).", "Together these used 14 vCPU-hours."]}}